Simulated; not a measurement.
{"formula": "TlCaRhF6", "space_group": "Imma", "property": "effective masses", "method": {"name": "r²SCAN without spin–orbit coupling or phonons, as the bare bands' conductivity masses, averaged over each edge's carriers at 300 K", "program": "The DFT code and BoltzTraP2 26.3.1"}, "notes": ["A carrier's mass is the harmonic mean over directions.", "The distance to the next band is the least at one k-point, among the states within 0.1 eV of the edge.", "Spin–orbit coupling on its heavy atoms can change the masses markedly.", "Values are capped at 50 mₑ. A heavier mass is only rough, and the interpolation's noise can make it far too light.", "Coordinates of k are in the reciprocal axes of the conventional cell.", "The remaining notes are on the crystal's structure and ground state.", "In our tests on compounds of Rh, Ir, Pd, Pt or Au with oxygen or a halogen, the gap in r²SCAN was typically 30 to 50% narrower than HSE06's, which may itself be too wide."], "caution": "Some of these results are doubtful; see the notes after them.", "values": {"electron_mass_mₑ": 2.3, "electron_masses_by_direction_mₑ": {"along a": 0.81, "along c": 40, "along b": "over 50"}, "electron_density_of_states_mass_mₑ": 6.1, "effective_density_of_conduction_states_at_300_K_per_cm3": 3.8e+20, "conduction_bottom_at": "Γ", "distance_to_the_next_conduction_band_eV": 0.88, "hole_mass_mₑ": 4.4, "hole_masses_by_direction_mₑ": {"along a": 1.6, "along b": 35, "along c": 42}, "hole_density_of_states_mass_mₑ": 9.5, "effective_density_of_valence_states_at_300_K_per_cm3": 7.4e+20, "valence_top_at": "near k = (0, 0.27, 1)", "distance_to_the_next_valence_band_eV": 0.11}, "structure": {"cell": {"a": 7.422, "b": 7.699, "c": 11.334}, "sites": [["Tl", "4e", 0, 0.25, 0.6818], ["Ca", "4a", 0, 0, 0], ["Rh", "4c", 0.25, 0.25, 0.25], ["F", "4e", 0, 0.25, 0.3126], ["F", "4e", 0, 0.25, 0.904], ["F", "16j", 0.2094, 0.0614, 0.1352]], "relaxed_in": "r²SCAN", "starting_structure": "a calculated one from the Alexandria database"}, "ground_state": {"method": "r²SCAN", "program": "dft", "energy_above_hull_meV_per_atom": 65, "magnetic_order": "none"}, "notes_on_the_results": {"notes": ["Electrons, whose edge lies at Γ: 0.81 mₑ along a, 39.5 along c and 75 along b, with a harmonic mean of 2.35. Their density-of-states mass, with all bands and valleys, is 6.14 mₑ. At the edge's own wavevector, the next band lies 0.95 eV higher. Among the states within 0.1 eV of the edge, that vertical distance falls to about 0.88 eV.", "The gap of these bands, 1.68 eV, is well under HSE06's with spin–orbit coupling, 3.49, but HSE06 can overstate the gaps of such compounds, so either may be the nearer."], "on_the_method": {"known_error": "We have no test on bands as narrow as its holes', whose masses depend strongly on the functional, and whose real carriers often hop as small polarons."}}, "run_times": {"this_property": ["r²SCAN single point with band energies, 5 runs (18 atoms, 3×3×3 k-mesh): from 9 s (bands at 38 k-points) to 35 s (bands at 320 k-points) on 16 vCPUs (Intel Xeon), summing to 1.7 min.", "r²SCAN single point with band energies (18 atoms, 3×3×3 k-mesh, bands at 1 k-point): 9 s on 4 vCPUs (Intel Xeon).", "BoltzTraP2, band interpolation and Boltzmann transport (18 atoms, 7 bands, 361 irreducible k-points): 5 s on 4 vCPUs (AMD EPYC).", "Together these used 28 vCPU-minutes."]}}